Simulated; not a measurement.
{"formula": "FeIrB", "space_group": "Fdd2", "property": "magnetocrystalline anisotropy and orbital moments", "method": {"name": "r²SCAN with spin–orbit coupling, in the projected form, by second variation, summed by tetrahedra, without the spins' canting", "program": "dft", "known_error": "On 20 ferromagnetic metals in our tests, given their measured structures and orders, it had the measured easy direction for 16 and the anisotropy constant within a factor of two for 10, but another order can reverse its sign. r²SCAN has no unique form for spins that can tilt. On 60 random magnets with small cells, in the DFT code but with smearing, older PAW data and coarser k-meshes, the spin–orbit part in its multicollinear form, which we trust less, differed from the projected form's by a median of 21%, and had the other sign for 6."}, "notes": ["The anisotropy field is 2K/M, the magnetic hardness is √(K/μ₀M²), and the bound on the energy product is for a coercivity as large as that field.", "With so heavy an element, second variation can be a third off a self-consistent result.", "The anisotropy is for 0 K, and includes the dipolar energy. We haven't tested the orbital moments against measurements.", "The remaining notes are on the crystal's structure and ground state.", "r²SCAN puts the magnetic metals Cr, Fe and Co too low in energy beside many of their compounds, so one that has been made can seem unstable, most of all where that element is among its competing phases.", "r²SCAN can give a metal moments that are too large, or that the real one lacks, and can choose the wrong order."], "values": {"anisotropy_constant_MJ_per_m3": 0.52, "anisotropy_energy_meV_per_magnetic_atom": 0.11, "easy_axis": "a", "hard_axis": "c", "direction_is_clear_of_the_k_point_error": true, "anisotropy_field_T": 1.3, "magnetic_hardness_parameter": 0.83, "bound_on_the_energy_product_kJ_per_m3": 186, "spin_magnetisation_T": 0.97, "orbital_moments_μB": {"spins along a": {"Fe": 0.074, "Ir": 0.022, "B": 0.003}, "spins along b": {"Fe": 0.065, "Ir": 0.025, "B": 0.0}}}, "structure": {"cell": {"a": 8.587, "b": 9.991, "c": 6.527}, "sites": [["Fe", "16b", 0.0797, 0.1185, 0], ["Ir", "16b", 0.0205, 0.1365, 0.4099], ["B", "16b", 0.0578, 0.2227, 0.6959]], "relaxed_in": "r²SCAN", "starting_structure": "a calculated one from the Alexandria database"}, "ground_state": {"method": "r²SCAN", "program": "dft", "energy_above_hull_meV_per_atom": 51, "magnetic_order": "ferromagnetic"}, "notes_on_the_results": {"notes": ["Spin–orbit coupling is added to the collinear state by second variation. In r²SCAN the spin moments within atomic spheres are Fe 2.90, Ir 0.10, B −0.07 μB.", "The easiest direction is a. Spins along b cost 0.113 meV per magnetic atom more, and along c, the hardest, 0.310. The barrier between the first two is K = 0.52 MJ/m³, to within about 0.06 from the k-points and how they are summed.", "In meV per magnetic atom, the energy along b less that along a is made of +0.124 from spin–orbit coupling in second variation with smearing, −0.011 from removing the smearing and +0.000 from the dipolar fields between the atoms (without a sample's shape). Half the change in each element's spin–orbit energy is Fe +0.097, Ir −0.052, B −0.001. That splits what two elements cause together equally between them, and would add up to the first part if second order were exact. Here the shares add up to +0.045, which is far from it, so they are at best a rough guide to which element causes the anisotropy.", "Orbital moments are means over a site's atoms, projected on orthogonalised (Löwdin) atomic orbitals, in second variation, and positive where parallel to the atom's spin.", "The dipolar part is summed over the spin density of the run without spin–orbit coupling. It leaves out each atom's field on itself, taking an atom to be all the points that lie nearest to it. With touching spheres as the atoms, it would be −0.003 meV per magnetic atom, in place of +0.000.", "In its projected form, r²SCAN sees the spin density only along the direction that is being tested, so a tilt of the spins away from that direction has no exchange field. Symmetry lets the spins cant when they lie along some of these directions. The projected form leaves out the energy of that canting, which can exceed the whole anisotropy, and reverse its sign.", "The finest k-mesh has 9,261 points. The directions' energies are summed on it by tetrahedra, which have no smearing but converge more slowly with the k-mesh. The density, the spin and orbital moments and the elements' shares have a Gaussian smearing of 0.1 eV. The PAW data and the cutoff, of 627 eV, are the defaults of the DFT code."]}, "run_times": {"this_property": ["r²SCAN single point (12 atoms, 7×7×7 k-mesh, spin-polarised): 36 s on 8 vCPUs (Intel Xeon).", "NumPy and SciPy, dipolar sum over the spin density: 5 s on 8 vCPUs (Intel Xeon).", "r²SCAN single point with force-theorem magnetic anisotropy, continued from the converged state, 2 runs (12 atoms, 7×7×7 k-mesh, spin-polarised): 6.2 min (14×14×14 k-mesh for the non-self-consistent bands) and 14 min (21×21×21 k-mesh for the non-self-consistent bands) on 8 vCPUs (Intel Xeon).", "Together these used 2.8 vCPU-hours."]}}